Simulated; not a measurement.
{"what": "The least recoil energy that knocks Si off a surface, as in sputtering and in the ion step of plasma atomic layer etching", "surface": "bare Si(100), with buckled dimers (p(2×2)), then modified (added Br: 10 in the cell, or 8.5 per nm²)", "kick": "It's given to the Si atom, and not to the ligands that hang on it, along the outward normal.", "series": "Other records change the material, its ending, the modifier, its coverage, the kicked atoms or the angle.", "method": "Born–Oppenheimer molecular dynamics in plane-wave PAW DFT, with r²SCAN in VASP, a cutoff of 400 eV and no dipole correction. It has a shifted 2×2 mesh, Gaussian smearing of 0.08 eV, whose free energy it follows, and the PAW files Br, H and Si.", "search": "The kicked atoms are given one common velocity, and the rest start still, at 0 K. Velocity Verlet moves them on VASP's forces, with no thermostat and a time step that keeps each move under about 0.1 Å. As bonds stretch, the electrons are solved again from spin-polarised starts, and a lower state is taken. A trial near the threshold then goes back to about where that state became the lower. The energy that it still gains is added to the outward motion of the kicked atoms and their ligands. A trial ends once the leading atom has turned back, or has come clear, with whatever it carries, by 2.5 Å more than the covalent radii's sum and at least 4 Å, or by 0.8 Å less once it's over the whole slab and pulled by under 0.2 eV/Å. One that does neither in 1.6 ps or 700 steps, or that nears the slab's next image, counts as not leaving. One that is clear counts as leaving if it has energy to spare. That is its kinetic energy along the normal, less the binding that remains and the numerical drift of the total energy, of which a hot molecule, or one with atoms that weren't kicked, is charged only its rise's share. The binding comes from the slab and the fragment calculated apart, each neutral and as it stands. Kicks are tried until one that takes it off and one that doesn't lie within 6%. That assumes that a stronger kick never does less, which can fail where the atom runs into others or can take them with it. Where that seemed likely, a weaker kick was tried too.", "limits": "This is one site and one direction, and counts only the first flight. What leaves is taken to be neutral, and the electrons stay in their lowest state that was found. Their total spin is free to change, which a real flight may be too quick for, and would then cost more. There are no vibrations, which would spread the threshold, and no spin–orbit coupling, which would lower it for a heavy open-shell atom. It isn't the ion energy at which sputtering begins, since an ion passes on only part of its energy, and that has to be turned outwards.", "check_against_measurements": "Three thresholds in r²SCAN were checked against electron-beam damage. A threshold's largest part is the energy to free an atom, which was checked by 24 elements' cohesive energies, without zero-point or spin–orbit terms. In r²SCAN those are a mean of 0.36 eV (6%) off, and the differences between elements 0.51 eV (25%), of which 94% have the right sign. The three thresholds meet the marks that were set beforehand, but those differences miss theirs, of 20%, so a comparison between elemental solids is rough. Si's own cohesive energy is 4.67 eV, 0.2% over its sublimation enthalpy at 298 K (CODATA, 1989). Its bonds to other elements weren't checked.", "slab": "Br₁₀H₁₆Si₅₆, over 118 Å². The slab was cut from the bulk crystal, with 7 atomic layers and an H-capped back. The lowest 2 layers and their H are held. Of the surface before its modification: The p(2×2) buckling stands in for the real face's closely related c(4×2). The modified layer is the lowest, in r²SCAN+rVV10 in our DFT code, of those that learned potentials proposed after 7,427 trial structures. A plasma leaves a layer that is less ordered, and often thicker. Its lattice is r²SCAN+rVV10's, from our DFT code. Its free atoms were relaxed in r²SCAN in VASP, to a largest force of 0.02 eV/Å.", "threshold_in_r²SCAN": {"eV": 4.8, "between_eV": [4.7, 4.893], "found": "as the middle of those two kicks, to within 2.0%", "the_Si_leaves_just_above_it_as": "SiBr₃"}, "the_kicked_atoms": {"about": "In r²SCAN, before the kick. Bonds are judged by distance, up to 1.25 times the covalent radii's sum, but none is counted between a compound's cations, and only one for an H on a non-metal. Bader's charges scatter by about 0.1 e between like atoms, and divide a bond between the host's own atoms unreliably.", "kicked_mass_Da": 28.1, "depth_of_the_Si_under_the_highest_atom_Å": 1.48, "bonds_to_the_rest_Å": {"Si–Si": [2.4], "Si–Br": [2.2, 2.21, 2.21]}, "in_the_way": "Going straight, a kicked Si would pass 1.65 Å from Br 75. They're 2.21 Å apart at rest, and their covalent radii sum to 2.31. That atom is carried off too.", "Bader_charges_e": {"the_kicked_Si": 1.78, "mean_of_the_atoms_that_hold_it": {"Br": -0.65, "Si": 0.13}}, "the_slab's_gap_on_these_k_points_eV": 1.02}, "frozen_removal_energy": {"about": "The energy to take the kicked atoms far away with every atom frozen, theirs and the slab's, as single points on the r²SCAN structure. The slab and the free atoms are each neutral, and each the lowest that a few starting spins led to. The other methods start from r²SCAN's electronic states, and only rVV10 has long-range dispersion. Nothing relaxes, so it's more than a desorption energy.", "eV": {"r²SCAN": 10.84, "r²SCAN+rVV10": 10.97, "PBEsol": 10.9, "RPBE": 9.71, "HSE06": 11.11}, "the_methods": "agree that it costs energy", "spread_eV": 1.4, "spread_%_of_r²SCAN's": 12.9, "moments_in_r²SCAN_μB": {"free Si": 2, "the slab that is left": 2.0}}, "trials_in_r²SCAN": [{"kick_eV": 3.845, "outcome": "the Si turned back", "after_fs": 333, "steps_calculated": 94, "highest_rise_of_its_centre_with_any_ligands_still_near_it_Å": 0.73, "drift_of_the_total_energy_%_of_the_kick": 5.0}, {"kick_eV": 4.515, "outcome": "the Si turned back", "after_fs": 377, "steps_calculated": 113, "highest_rise_of_its_centre_with_any_ligands_still_near_it_Å": 0.84, "drift_of_the_total_energy_%_of_the_kick": 5.5}, {"kick_eV": 4.7, "outcome": "the Si turned back", "after_fs": 499, "steps_calculated": 147, "highest_rise_of_its_centre_with_any_ligands_still_near_it_Å": 0.97, "gained_by_changes_of_spin_state_eV": 0.01, "drift_of_the_total_energy_%_of_the_kick": 8.1}, {"kick_eV": 4.893, "outcome": "SiBr₃ leaves", "after_fs": 389, "steps_calculated": 106, "highest_rise_of_its_centre_with_any_ligands_still_near_it_Å": 2.53, "kinetic_energy_along_the_normal_eV": 0.62, "binding_that_remains_eV": 0.1, "spare_eV": 0.48, "gained_by_changes_of_spin_state_eV": 0.03, "drift_of_the_total_energy_%_of_the_kick": 2.8}, {"kick_eV": 5.302, "outcome": "SiBr₃ leaves", "after_fs": 507, "steps_calculated": 143, "highest_rise_of_its_centre_with_any_ligands_still_near_it_Å": 3.35, "binding_that_remains_eV": 0.06, "spare_eV": 0.45, "gained_by_changes_of_spin_state_eV": 0.04, "drift_of_the_total_energy_%_of_the_kick": 4.5}, {"kick_eV": 7.31, "outcome": "SiBr₂ leaves", "others_that_flew_clear_and_were_taken_out": ["Br, with 0.32 eV along the normal"], "after_fs": 479, "steps_calculated": 154, "highest_rise_of_its_centre_with_any_ligands_still_near_it_Å": 3.24, "kinetic_energy_along_the_normal_eV": 0.41, "binding_that_remains_eV": 0.06, "spare_eV": 0.31, "gained_by_changes_of_spin_state_eV": 0.05, "drift_of_the_total_energy_%_of_the_kick": 2.9}, {"kick_eV": 10.08, "outcome": "SiBr₂ and a separate Br leave, counted as one", "after_fs": 428, "steps_calculated": 150, "highest_rise_of_its_centre_with_any_ligands_still_near_it_Å": 3.57, "kinetic_energy_along_the_normal_eV": 0.62, "binding_that_remains_eV": 0.38, "spare_eV": 0.22, "gained_by_changes_of_spin_state_eV": 0.09, "drift_of_the_total_energy_%_of_the_kick": 1.0}, {"kick_eV": 12.49, "outcome": "SiBr₂ and a separate Br leave, counted as one", "after_fs": 360, "steps_calculated": 147, "highest_rise_of_its_centre_with_any_ligands_still_near_it_Å": 3.97, "kinetic_energy_along_the_normal_eV": 1.41, "binding_that_remains_eV": 0.33, "spare_eV": 1.06, "gained_by_changes_of_spin_state_eV": 0.1, "drift_of_the_total_energy_%_of_the_kick": 0.5}, {"kick_eV": 13.9, "outcome": "Si leaves", "after_fs": 117, "steps_calculated": 79, "highest_rise_of_its_centre_with_any_ligands_still_near_it_Å": 4.97, "kinetic_energy_along_the_normal_eV": 0.53, "binding_that_remains_eV": 0.31, "spare_eV": 0.14, "gained_by_changes_of_spin_state_eV": 0.12, "drift_of_the_total_energy_%_of_the_kick": 0.6}, {"kick_eV": 14.66, "outcome": "Si leaves", "after_fs": 96, "steps_calculated": 76, "highest_rise_of_its_centre_with_any_ligands_still_near_it_Å": 4.94, "kinetic_energy_along_the_normal_eV": 1.21, "binding_that_remains_eV": 0.3, "spare_eV": 0.83, "gained_by_changes_of_spin_state_eV": 0.12, "drift_of_the_total_energy_%_of_the_kick": 0.6}, {"kick_eV": 15.47, "outcome": "Si leaves", "after_fs": 84, "steps_calculated": 73, "highest_rise_of_its_centre_with_any_ligands_still_near_it_Å": 4.9, "kinetic_energy_along_the_normal_eV": 1.92, "binding_that_remains_eV": 0.3, "spare_eV": 1.54, "gained_by_changes_of_spin_state_eV": 0.12, "drift_of_the_total_energy_%_of_the_kick": 0.5}], "the_slowest_flight_that_left": {"about": "In r²SCAN, after the kick of 4.893 eV. The rise, the kinetic energy and the pull are along the normal, for the centre of mass of the kicked atoms with any ligands that hung on them, less any that have broken away. Their moment is that within the PAW spheres, which hold only part of it.", "columns": ["fs", "rise_Å", "kinetic_energy_eV", "the_cell's_potential_energy_eV", "pull_back_eV_per_Å", "moment_μB"], "rows": [[91.74, 0.52, 0.55, 4.0, -0.43, 0.54], [164.04, 1.0, 0.65, 2.75, -0.09, 0.52], [240.38, 1.52, 0.63, 2.7, 0.01, 0.53], [313.27, 2.02, 0.64, 3.35, -0.02, 0.61], [384.81, 2.5, 0.62, 2.54, 0.08, 0.52]], "hardest_pull_eV_per_Å": 1.18, "at_a_rise_of_Å": 0.06, "as_SiBr₃_comes_clear": {"angle_from_the_normal_deg": 14, "kinetic_energy_of_its_sideways_motion_eV": 0.04, "kinetic_energy_of_its_rotation_and_vibration_eV": 1.17, "kinetic_energy_of_the_slab_eV": 0.53, "largest_move_of_an_atom_of_the_slab_Å": 1.47}}, "least_energy_of_a_particle_that_could_give_the_kick": {"about": "By the kinematics of one elastic head-on collision, from the r²SCAN threshold. They hold only for one direct hit from behind the atom, as by an electron that has crossed a thin foil, and aren't thresholds for a plasma's ions.", "an_ion_eV": {"He": 11.0, "Ne": 4.93, "Ar": 4.95, "Kr": 6.38, "Xe": 8.26}, "an_electron_keV": 58.1}, "tests_of_the_method": {"The frozen removal energy in r²SCAN on a Γ-centred 3×3 mesh": {"eV": 10.84, "difference_eV": 0.0, "difference_%": 0.0}}, "structure": {"about": "In Å, with atoms counted from 0.", "cell": [[10.872, 0.0, 0.0], [0.0, 10.872, 0.0], [0.0, 0.0, 26.8]], "symbols": ["Si", "Si", "Si", "Si", "Si", "Si", "Si", "Si", "Si", "Si", "Si", "Si", "Si", "Si", "Si", "Si", "H", "H", "H", "H", "H", "H", "H", "H", "H", "H", "H", "H", "H", "H", "H", "H", "Si", "Si", "Si", "Si", "Si", "Si", "Si", "Si", "Si", "Si", "Si", "Si", "Si", "Si", "Si", "Si", "Si", "Si", "Si", "Si", "Si", "Si", "Si", "Si", "Si", "Si", "Si", "Si", "Si", "Si", "Si", "Si", "Si", "Si", "Si", "Si", "Si", "Si", "Si", "Si", "Br", "Br", "Br", "Br", "Br", "Br", "Br", "Br", "Br", "Br"], "positions": [[5.436, 5.436, 2.928], [8.154, 8.154, 2.928], [5.436, 0.0, 2.928], [8.154, 2.718, 2.928], [0.0, 5.436, 2.928], [2.718, 8.154, 2.928], [0.0, 0.0, 2.928], [2.718, 2.718, 2.928], [9.513, 6.795, 4.287], [1.359, 9.513, 4.287], [9.513, 1.359, 4.287], [1.359, 4.077, 4.287], [4.077, 6.795, 4.287], [6.795, 9.513, 4.287], [4.077, 1.359, 4.287], [6.795, 4.077, 4.287], [4.622, 4.638, 2.007], [6.25, 6.233, 2.007], [7.356, 7.339, 2.007], [8.951, 8.968, 2.007], [4.644, 10.056, 2.0], [6.227, 0.815, 2.0], [7.338, 1.927, 2.0], [8.969, 3.509, 2.0], [0.791, 6.251, 2.0], [10.08, 4.62, 2.0], [3.533, 8.945, 2.0], [1.903, 7.362, 2.0], [0.814, 0.798, 2.007], [10.057, 10.074, 2.007], [1.92, 1.904, 2.007], [3.515, 3.532, 2.007], [8.168, 5.41, 5.67], [-0.012, 8.161, 5.646], [8.141, 0.012, 5.643], [10.855, 2.743, 5.638], [2.685, 5.468, 5.624], [5.425, 8.163, 5.639], [2.728, 10.865, 5.668], [5.497, 2.663, 5.629], [1.319, 6.81, 7.037], [4.092, 9.492, 7.058], [1.349, 1.401, 6.963], [4.1, 4.064, 6.824], [6.771, 6.784, 6.963], [9.488, 9.532, 6.98], [6.843, 1.339, 7.098], [9.537, 4.058, 7.091], [0.021, 5.436, 8.478], [2.708, 8.124, 8.417], [-0.032, 0.065, 8.295], [2.762, 2.811, 8.217], [5.354, 5.393, 8.232], [8.128, 8.137, 8.301], [5.471, 10.825, 8.455], [8.227, 2.683, 8.522], [3.809, 6.44, 9.667], [6.773, 9.351, 9.806], [4.039, 1.429, 9.597], [6.749, 4.136, 9.644], [9.441, 6.821, 9.762], [1.318, 9.596, 9.637], [9.667, 1.339, 9.933], [1.704, 4.287, 9.705], [0.565, 2.935, 13.361], [5.678, 7.445, 10.917], [2.311, 0.497, 10.843], [5.315, 2.85, 10.944], [7.566, 5.921, 10.915], [10.462, 8.63, 10.872], [8.678, 10.221, 11.024], [0.774, 2.367, 11.043], [-1.363, 2.299, 14.217], [4.101, 14.99, 12.324], [6.538, 1.636, 12.319], [2.058, 2.242, 14.839], [0.708, 5.137, 13.38], [3.26, -0.235, 12.712], [0.434, -2.538, 12.916], [7.965, 5.368, 13.026], [5.193, 7.752, 13.071], [8.256, 9.955, 13.217]], "held_atoms": [0, 1, 2, 3, 4, 5, 6, 7, 8, 9, 10, 11, 12, 13, 14, 15, 16, 17, 18, 19, 20, 21, 22, 23, 24, 25, 26, 27, 28, 29, 30, 31], "kicked_atoms": [64], "direction_of_the_kick": [0, 0, 1], "moves_of_over_0.2_Å_by_the_end_of_the_trial_at_4.893_eV": {"Si 58": [-0.04, -0.01, 0.2], "Si 64": [0.16, 0.19, 3.54], "Si 66": [-0.2, 0.2, 0.24], "Si 71": [-0.25, 0.18, -0.24], "Br 72": [0.24, -0.14, 2.26], "Br 75": [0.44, -0.2, 2.86], "Br 76": [0.47, -0.57, 2.11], "Br 77": [-1.07, 0.78, 0.64], "Br 78": [-0.01, -0.83, -0.2], "Br 79": [0.4, -0.13, -0.05], "Br 80": [0.02, 0.39, -0.05], "Br 81": [0.56, 0.4, 0.14]}}, "run_times": ["r²SCAN relaxation in VASP (82 atoms): 765 s on 32 vCPUs (AMD EPYC).", "single point in VASP (r²SCAN), 12 runs (78 to 82 atoms): 69 to 1,368 s each on 32 vCPUs (AMD EPYC, Intel Xeon).", "single points of a free atom or molecule in VASP, in several spin states (r²SCAN), 6 runs (1 to 4 atoms): 33 to 209 s each on 16 vCPUs (AMD EPYC, Intel Xeon).", "a leg of a r²SCAN trajectory in VASP, 40 runs (82 atoms): 429 to 6,218 s each on 32 vCPUs (AMD EPYC, Intel Xeon).", "single points in VASP (r²SCAN, r²SCAN+rVV10, PBEsol, RPBE), 2 runs (81 to 82 atoms): 193 to 364 s each on 32 vCPUs (AMD EPYC).", "single points of a free atom or molecule in VASP, in several spin states (r²SCAN, r²SCAN+rVV10, PBEsol, RPBE) (1 atoms): 51 s on 16 vCPUs (AMD EPYC).", "r²SCAN single point in VASP, with Bader's charges by critic2 (82 atoms): 114 s on 32 vCPUs (Intel Xeon).", "single points in VASP (r²SCAN, HSE06), 2 runs (81 to 82 atoms): 814 to 2,227 s each on 32 vCPUs (AMD EPYC).", "single points of a free atom or molecule in VASP, in several spin states (r²SCAN, HSE06) (1 atoms): 46 s on 16 vCPUs (AMD EPYC)."]}